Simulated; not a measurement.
{"formula": "K2Ga2Se3", "space_group": "C2/m", "property": "spin–orbit splittings at the band edges", "method": {"name": "r²SCAN with spin–orbit coupling", "program": "dft", "known_error": "In our tests on 11 semiconductors with no atom heavier than tellurium, r²SCAN's split-off energies were typically 5% under the measured ones (in Carrier and Wei, arXiv:cond-mat/0403409), while its gaps are usually too narrow, and its spin splittings have had only one test against measurement (Sakano et al., arXiv:1205.3005)."}, "notes": ["The bands, and so the gap, were made self-consistent with spin–orbit coupling, with no atom moved.", "The crystal has an inversion, which with time reversal keeps every level twofold, so no band's spins are split.", "Coordinates of k are in the reciprocal axes of the conventional cell.", "The remaining notes are on the crystal's structure and ground state.", "The gap in r²SCAN+rVV10 is typically 20 to 30% too narrow, by our tests."], "structure": {"cell": {"a": 7.063, "b": 12.217, "c": 9.221, "beta": 104.64}, "sites": [["K", "2a", 0, 0, 0], ["K", "2d", 0, 0.5, 0.5], ["K", "4g", 0, 0.345, 0], ["Ga", "8j", 0.0446, 0.1683, 0.636], ["Se", "4i", 0.2242, 0, 0.7409], ["Se", "8j", 0.2379, 0.1784, 0.2511]], "relaxed_in": "r²SCAN+rVV10", "starting_structure": "a calculated one from the Open Quantum Materials Database"}, "values": {"r²SCAN_gap_without_the_coupling_eV": 1.73, "r²SCAN_gap_with_the_coupling_eV": 1.71, "valence_top_at": "zone-boundary point k = (0, 0, 0.5)", "conduction_bottom_at": "zone-boundary point k = (0, 0, 0.5)", "valence_spin_splitting_meV": 0, "valence_spin_splitting_coefficient_α_eV_Å": 0, "conduction_spin_splitting_meV": 0, "conduction_spin_splitting_coefficient_α_eV_Å": 0}, "ground_state": {"method": "r²SCAN+rVV10", "program": "dft", "energy_above_hull_meV_per_atom": 0, "magnetic_order": "none"}, "notes_on_the_results": {"notes": ["Without the coupling, neither edge is a threefold level that lies clear of the other bands, so no split-off energy is given."]}, "run_times": {"this_property": ["r²SCAN single point, 2 runs (14 atoms): 10 s (24 k-points) and 21 s (96 k-points) on 4 vCPUs (Intel Xeon).", "r²SCAN single point with band energies (14 atoms, 24 k-points, bands at 49 k-points): 7 s on 16 vCPUs (AMD EPYC).", "r²SCAN single point with band energies (14 atoms, 24 k-points, bands at 6 k-points): 12 s on 4 vCPUs (Intel Xeon).", "r²SCAN+SOC single point with band energies (14 atoms, 24 k-points, with a search for the band edges over many further k-points): 27 s on 16 vCPUs (AMD EPYC).", "Together these used 12 vCPU-minutes."]}}